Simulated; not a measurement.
{"material": "CrB₂ on InGaAs₂(001)", "family": "semiconductors under one contact", "design": {"semiconductor": "InGaAs2", "face": "(001)", "contact": "CrB2"}, "method": "Our DFT code. The contact is strained by up to 7% to fit the semiconductor's face, in up to eight orientations. For each, the learned potential PET-MAD searches where the two crystals end and how their outer atoms lie. Cells are ranked by its interface energy plus its energy for straining 1 nm of the contact. The lowest four, of those within 0.4 J/m² of the lowest, are relaxed in r²SCAN with PAW at 480 eV. Each alternates semiconductor and contact, with no vacuum and two interfaces, which are searched separately. Unless the face is polar, its barrier is the mean of the two. The electrostatic potential in the semiconductor's middle places the bulk's HSE06 band edges against r²SCAN's Fermi level, and the result is the mean over the cells. A cell's k-mesh is shifted to leave out the zone's centre and its other high-symmetry points, so that r²SCAN's narrow gap holds the Fermi level back less. VASP supplied the edges' small steps from the k-mesh to the true extrema, and the valence edge's rise by spin–orbit coupling.", "check_against_measurements": {"summary": "The calculated electron barriers were compared with 84 published values, for cleanly laid metals and a few silicides on 16 semiconductors, and their difference between two semiconductors under one contact was 0.42 eV off (root mean square), or 0.38 eV without two partly finished cases. Diamond, SiC, GaN and ZnO were then set aside, as their barriers had been 0.6 to 1.2 eV off in separate checks of changing the contact, and on the other eleven it was 0.30 eV off, against 0.58 eV for predicting none, with barriers that were 0.16 eV too low on average, and nearly 0.4 eV on ZnS, ZnTe and CdTe. The difference between two contacts on one III–V crystal was worse than predicting none, and so was that between two nitrides or other such compounds on Si or Ge. On Ge, counting a later comparison, six of the seven contacts that were calculated under 0.35 eV measure 0.49 to 0.60. The ordered alloys, InAs, GaSb, AlSb, AlP, BP, BAs, BeTe, CdSe, the polar faces of CdS, compound contacts on any of these but Si and Ge, hole barriers, interface energies and the effect of changing the face are unchecked.", "properties": {"electron barrier": {"bar": "missed, with an error in a change of 0.42 eV, against a bar of 0.40 and 1.50 for predicting no change, once two partly finished cases are counted", "least_change_taken_as_resolved": "0.45 eV"}}, "failed": {"a barrier's change between two contacts on one III–V crystal": "an error in a change of 0.22 eV, against a bar of 0.40 and 0.17 for predicting no change", "a barrier's change between two nitrides or other such compounds on Si or Ge": "an error in a change of 0.36 eV, against a bar of 0.40 and 0.26 for predicting no change"}}, "no_result": "3 of its 3 cells gave no result, as their electrons didn't reach self-consistency, their distances or energies were impossible, or their runs were lost.", "run_times": ["structure search with the learned potential PET-MAD, 4 runs (197 to 240 atoms): 1,084 to 1,313 s each on 16 vCPUs (AMD EPYC)."]}